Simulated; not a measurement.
{"formula": "InV9S12", "space_group": "R-3", "property": "magnetic ground state among collinear orders", "method": {"name": "r²SCAN", "program": "dft", "known_error": "On insulators without a U in our tests, it told rightly whether a magnet has a net moment or is an antiferromagnet in 124 of 135, missed measured ordered moments by 0.4 μB on average, and gave an order to 9 of 22 that really have none. Its competing phases and elements may have used any of our builds. Put on one zero, their energies agreed within 0.13 meV per atom in nine of ten, but about one magnetic run in fifty ended in another state."}, "notes": ["The moments are spins alone, and a site's is that within a sphere whose radius is about 0.4 of its atom's shortest bond.", "A label such as V1 counts that element's sites, in the structure's order."], "caution": "Some of these results are doubtful; see the notes after them.", "values": {"magnetic_order": "antiferromagnetic", "kind_of_order_is_decided_in_this_method": false, "net_moment_μB_per_formula_unit": 0.0, "site_moments_μB": {"V1": [1.75, -1.75, 1.66, -1.66], "V2": [1.79, -1.79], "V3": [1.75, -1.75, 1.7, -1.7], "S3": [0.02, -0.02], "S4": 0.0}, "list_of_orders": [{"order": "spins opposed in none of the V2–V2 pairs at 3.04 Å, all of the V1–V3 pairs at 3.04 Å, none of the V1–V2 pairs at 4.41 Å, none at 4.57 Å, none of the V3–V3 pairs at 4.60 Å and none of the V2–V2 pairs at 4.65 Å", "energy_meV_per_magnetic_atom": 0}, {"order": "spins opposed in all of the V2–V2 pairs at 3.04 Å, all of the V1–V3 pairs at 3.04 Å, half of the V1–V2 pairs at 4.41 Å, half at 4.57 Å, none of the V3–V3 pairs at 4.60 Å and none of the V2–V2 pairs at 4.65 Å", "energy_meV_per_magnetic_atom": 9.1}, {"order": "spins opposed in 1/3 of the V2–V2 pairs at 3.04 Å, 1/3 of the V1–V3 pairs at 3.04 Å, 5/6 of the V1–V2 pairs at 4.41 Å, half at 4.57 Å, 2/3 of the V3–V3 pairs at 4.60 Å and 2/3 of the V2–V2 pairs at 4.65 Å", "energy_meV_per_magnetic_atom": 11.1}, {"order": "the ground state's order (spins opposed in all of the V2–V2 pairs at 3.04 Å, 2/3 of the V1–V3 pairs at 3.04 Å, 2/3 of the V1–V2 pairs at 4.41 Å, 1/3 at 4.57 Å, 2/3 of the V3–V3 pairs at 4.60 Å and 2/3 of the V2–V2 pairs at 4.65 Å)", "energy_meV_per_magnetic_atom": 23}]}, "structure": {"cell": {"a": 16.081, "c": 10.44}, "sites": [["In", "3a", 0, 0, 0], ["In", "3b", 0, 0, 0.5], ["V", "18f", 0.0497, 0.4584, 0.0847], ["V", "18f", 0.0545, 0.4595, 0.413], ["V", "18f", 0.0557, 0.4623, 0.7534], ["S", "18f", -0.0015, 0.6674, 0.0827], ["S", "18f", 0.0882, 0.8658, 0.5812], ["S", "18f", 0.0891, 0.8685, 0.9161], ["S", "18f", 0.0879, 0.8694, 0.2529]], "relaxed_in": "r²SCAN", "starting_structure": "a calculated one from the Alexandria database"}, "ground_state": {"method": "r²SCAN", "program": "dft", "energy_above_hull_meV_per_atom": 36}, "notes_on_the_results": {"notes": ["By their coarse meshes of k-points, the list's energies can be several meV off.", "The magnetic order is undecided, since the lowest states are too close to rank with confidence. One of them has a net moment of 0.3 μB per formula unit, and the values are for another. Spins are opposed in 1/3 of the V1–V2 pairs at 3.01 Å and in 1/3 of the V1–V3 pairs at 3.08 Å. The pairs that S bridges at over 140° are V–S–V at 4.69 Å (141°), 1/3 opposed.", "This is the lowest state found from 89 collinear starts. The list's distances and energies, per V, are from rougher runs with fewer k-points, on the structure relaxed from parallel spins. With the two compared states relaxed and with the full k-points, this state lies 16.0 meV per V below the state that parallel spins led to. The order that is lowest in the list ends 16.0 meV per V above this one. Some spins of a parallel start turned over by themselves, so there is no relaxed parallel state to compare with. The list leaves out further states, from +14.1 up.", "By our own fit to the orders' energies, the couplings compete. So a non-collinear order, which this search leaves out, may be lower on the undistorted crystal, although this order's distortion can make up for that.", "In its magnetic order, a distortion strains the crystal by up to 0.4% and shifts atoms by up to 0.08 Å, which is averaged out in the structure that is given. Before that averaging, 1/3 of V3 has 6 S at 2.35 to 2.49 Å and 2/3 has 6 S at 2.36 to 2.53 Å; 1/3 of V1 has 6 S at 2.39 to 2.50 Å, 1/3 has 6 S at 2.37 to 2.55 Å and 1/3 has 6 S at 2.40 to 2.52 Å; 1/3 of V2 has 6 S at 2.40 to 2.47 Å, 1/3 has 6 S at 2.40 to 2.48 Å and 1/3 has 6 S at 2.37 to 2.51 Å.", "Calculated moments can open a gap as narrow as this crystal's in one that is really a metal, as r²SCAN's do in TaSe₂, though a real gap may also be wider."]}}